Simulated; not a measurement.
{"formula": "CaRhSb2", "space_group": "P4/nmm", "property": "orbital make-up of the electronic states", "method": {"name": "r²SCAN, with Löwdin's projections of the states", "program": "our DFT code", "known_error": "In our tests on 61 crystals, our DFT code and VASP agreed within 0.05 eV on a centre and 1 point on a share nine times in ten, but another choice of orbitals often changes a share by 10 to 60% of itself, and typically moves a centre by 0.1 eV, or by 0.3 for an early metal's d and 0.7 for a metal's p."}, "notes": ["Our DFT code projects the states on free atoms' orbitals, made orthogonal by Löwdin's method, and our own script averages over energy, so counts and shares are approximate.", "A shell's centre is the mean energy of the middle 80% of its filled states, over all its element's atoms, and its marks are the means around their 10% and 90% points. Its count includes its share of the bonds, so a formally empty shell has one too.", "Energies are from the Fermi level, and states are counted down to −12 eV, or −17 for Sb 5s and Sb 5p. A shell may have gaps between its marks, so its centre is a mean and needn't be a level. Weight in a distant band can pull a mark far out, and the centre too.", "Densities of states are of both spins, and are converged to about 5%, except beside narrow peaks and in dips. Those at the Fermi level are averaged over about 0.1 eV, so beside a steep edge they take in its tail.", "The rest of the states lies in shells that aren't named, such as most elements' outer s, or in no orbital, as between the atoms. Most metals' empty p shells aren't projected on, so their neighbours' counts and shares take in part of that weight.", "The empty d shell of Ca is projected on for the shares, and not for the counts.", "The d shell of Ca is wide enough to take in part of the neighbours' states, so its weight at the Fermi level can be too high.", "These states are calculated without spin–orbit coupling, which would split Sb 5p."], "caution": "The crystal's structure or ground state is in some doubt; see the notes after the results.", "structure": {"origin_choice": 2, "cell": {"a": 4.361, "c": 10.179}, "sites": [["Ca", "2c", 0.25, 0.25, 0.2534], ["Rh", "2a", 0.75, 0.25, 0], ["Sb", "2b", 0.75, 0.25, 0.5], ["Sb", "2c", 0.25, 0.25, 0.8578]], "relaxed_in": "r²SCAN", "starting_structure": "a calculated one from the Alexandria database"}, "values": {"filled_shells": {"Rh 4d": {"electrons_per_atom": 8.5, "centre_eV": -2.85, "lower_mark_eV": -4.7, "upper_mark_eV": -1.3}, "Sb 5s": {"electrons_per_atom": 1.7, "centre_eV": -9.55, "lower_mark_eV": -11.1, "upper_mark_eV": -4.4}, "Sb 5p": {"electrons_per_atom": 3.7, "centre_eV": -3.09, "lower_mark_eV": -5.6, "upper_mark_eV": -0.8}}, "states_at_the_fermi_level_per_eV_per_atom": 0.56, "mean_states_per_eV_per_atom_in_ranges_from_the_fermi_level": {"−1.5 to 0 eV": 0.49, "−0.3 to 0 eV": 0.49, "0 to 0.3 eV": 0.54, "0 to 1.5 eV": 0.53}, "shares_at_the_fermi_level_percent": {"Sb 5p": 41, "Rh 4d": 35, "Ca 3d": 16, "Sb 5s": 2, "the rest": 6}, "states_at_the_fermi_level_per_eV_per_atom_of_its_element": {"Ca 3d": 0.35, "Rh 4d": 0.8, "Sb 5s": 0.027, "Sb 5p": 0.46}}, "ground_state": {"method": "r²SCAN", "program": "our DFT code", "energy_above_hull_meV_per_atom": 71, "magnetic_order": "ferromagnetic", "kind_of_order_is_decided_in_this_method": false}, "notes_on_the_results": {"notes": ["Within 1.5 eV of the Fermi level the density of states, per eV and atom and averaged over about 0.1 eV, is highest (0.86) at the lower end of that range. Within 1.5 eV of the Fermi level it is lowest (0.35) at −0.70 eV.", "The remaining notes are on the crystal's structure and ground state.", "The magnetic order is undecided, since the lowest states are too close to rank with confidence. DFT often gives a metal weak moments that the real one lacks, so this one's may not be real."]}, "run_times": {"this_property": ["Our DFT code, r²SCAN single point with density of states, 2 runs (8 atoms, 256 k-points, 1,575-point k-mesh for the density of states, spin-polarised): 32 to 63 s each on 16 vCPUs (AMD EPYC).", "Of these, the runs added for the analysis of the shells (methods run: r²SCAN) used 17 vCPU-minutes.", "Of these, the runs added for the analysis of the Fermi level (methods run: r²SCAN) used 8.5 vCPU-minutes.", "A calculation may also rest on runs that weren't added for it."]}}